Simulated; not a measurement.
{"what": "The passage of one Pt atom through monolayer 1H-MoSe₂ with one Mo vacancy.", "series": ["Metals through monolayer 1H-MoSe₂ with one Mo vacancy (the metal changes)", "Pt through openings in monolayer 1H-MoSe₂ (the opening changes)", "Pt through sheets with one metal vacancy (the sheet changes)"], "method": "Plane-wave PAW DFT in our DFT code, with a smooth cutoff about 570 eV, Gaussian smearing of 0.01 eV, a dipole correction and a search for lower electronic states at each minimum and top. Structures, and every value that names no other method, are from r²SCAN+rVV10 on Γ alone, at its own lattice constant. The values of HSE06+rVV10, rev-vdW-DF2, RPBE are single points at those structures, and not their own minima or saddles. HSE06's rVV10 has our DFT code's own fitted damping. RPBE has no dispersion. Each value under energies includes the change that r²SCAN+rVV10 gave on a Γ-centred 3×3 k-mesh. The periodic cell is neutral, with one guest, and the sheet free-standing, with no substrate, metal film or field. Energies are static, with no zero-point or thermal terms, and with collinear spin and no spin–orbit coupling.", "search": "The learned potential PET-MAD-S 1.6 proposed the structures: it dropped the atom on up to ten spots of each face (or of one, where they're alike) and put it at 16 random places in the sheet, all within 2.5 Å of the defect's middle, and relaxed 1 way through, of which 1 had its minima relaxed in DFT. The minima and tops given here were then relaxed in r²SCAN+rVV10, with every atom free and the cell fixed, the tops by a climbing elastic band. The atom was also dropped into the widest channel in r²SCAN+rVV10 itself. The path is the lowest over all those hops, which may be joined through copies by symmetry. Hops that looked far lower than the highest weren't climbed. No path was tried on which the atom stays behind in place of one of the sheet's, so a lower route may exist.", "lab_check": "The barriers are unchecked, as we found no measured one for a metal's passage through a known opening. Against related measurements, mostly on supported sheets or bulk crystals, r²SCAN+rVV10 missed two of our marks. Taking a top under the free atom's energy plus 0.3 eV as passable, it gave 4 of 5 reported outcomes (3 of them inferred with DFT's help), but not the only one that was blocked, Au at bilayer silica. For K on graphene it gave a binding 46% (0.46 eV) stronger, and a height just over 7% lower, than those on graphite, against marks of 25% and 7%. It met our marks on 6 bond lengths in graphene's holes (1.2% off on average; 4 are EXAFS fits of N-doped carbon powders) and on adatoms' sites and magnetism (5 of 6 right, but not Co's site).", "known_errors": "The search can miss a lower path or minimum. A second one, with other random starts and twice the effort, moved 5 of 58 random cases' barriers by over 0.1 eV: one down by 0.4 eV (53%), and four up by 8 to 14%. Another learned potential led DFT to a barrier over 0.1 eV lower in 2 of 27 (by 4 to 5%), and to such a deeper minimum in 1 of 28 (by 7% of its binding). Cells about twice as large moved 10 barriers by 0.05 eV on average (1.5% of their mean, but 45% of the smallest), and their binding energies by up to 7%, though the cases that depend most on the k-mesh weren't among them. In 4 cases VASP, on the same structures, differed by up to 0.02 eV in the barrier (at most 8%) and up to 0.13 eV in the binding energy (29% of that one).", "definitions": "A minimum counts if the guest has pulled none of the sheet's atoms from its place and lies within 3.3 Å of the defect's axis, or else only where no other was found. A landing is the lowest such one that an atom dropped from that side relaxed into, which can lie within the sheet, or at which the proposed paths stopped at over 2.2 Å from the middle on that side, if the way from there has the same top. A barrier is the path's top over that landing, so it leaves out the energy to get away again afterwards. The binding energy is the free atom's and the empty sheet's, less that of the deepest minimum that counts, which needn't lie on the path. A height is over the sheet's middle plane, as that lies about the atom. The solid metal is fcc Pt.", "empty_sheet": {"cell": "Mo26Se54", "unstrained_lattice_constant_A": 3.304, "faces_are_alike": true, "widest_straight_channel_radius_to_the_nuclei_A": 1.9, "cell_moment_muB": {"r²SCAN+rVV10": 4.0, "HSE06+rVV10": 4.0, "rev-vdW-DF2": 4.0, "RPBE": 4.0}, "highest_filled_and_lowest_empty_level_from_the_upper_vacuum_eV": {"r²SCAN+rVV10": [-5.33, -4.96], "HSE06+rVV10": [-5.62, -4.79]}, "about": "This is the lowest form that was found from starts near the plain cut. One whose atoms have hopped to other sites could be lower.", "largest_move_as_the_opening_relaxed_A": 0.11}, "free_atom_moment_muB": {"r²SCAN+rVV10": 2.0, "HSE06+rVV10": 2.0, "rev-vdW-DF2": 2.0, "RPBE": 2.0}, "outcome": "In r²SCAN+rVV10 the opening holds the atom 5.4 eV more tightly than the perfect sheet does, so getting away costs more than passing.", "energies": {"barrier_from_above_eV": {"r²SCAN+rVV10": 0.18, "HSE06+rVV10": 0.21, "rev-vdW-DF2": 0.14, "RPBE": 0.16}, "binding_energy_eV": {"r²SCAN+rVV10": 8.38, "HSE06+rVV10": 8.51, "rev-vdW-DF2": 7.94, "RPBE": 6.74}, "top_over_the_free_atom_eV": {"r²SCAN+rVV10": -8.19, "HSE06+rVV10": -8.31, "rev-vdW-DF2": -7.79, "RPBE": -6.58}, "deepest_minimum_over_the_solid_metal_eV": {"r²SCAN+rVV10": -2.27}, "top_over_the_solid_metal_eV": {"r²SCAN+rVV10": -2.08}, "deepest_minimum_over_an_adatom_on_the_perfect_sheet_eV": {"r²SCAN+rVV10": -5.39, "HSE06+rVV10": -5.68, "rev-vdW-DF2": -4.99, "RPBE": -4.7}, "top_over_an_adatom_on_the_perfect_sheet_eV": {"r²SCAN+rVV10": -5.21, "HSE06+rVV10": -5.47, "rev-vdW-DF2": -4.84, "RPBE": -4.55}}, "agreement": {"barrier_from_above": "The 4 functionals span 0.07 eV (39% of r²SCAN+rVV10's value), and agree on the sign.", "binding_energy": "The 4 functionals span 1.77 eV (21% of r²SCAN+rVV10's value), and agree on the sign.", "top_over_the_free_atom": "The 4 functionals span 1.73 eV (21% of r²SCAN+rVV10's value), and agree on the sign."}, "landing_from_above": {"height_A": 0.24, "nearest_neighbours_A": {"Se": [2.44, 2.44, 2.46, 2.46, 2.61], "Mo": [2.87, 2.87]}, "guest_hirshfeld_moment_muB": 0.0, "guest_bader_charge_e": -0.04, "largest_move_of_a_sheet_atom_A": 0.38, "cell_moment_muB": {"r²SCAN+rVV10": 0.0, "HSE06+rVV10": 0.0, "rev-vdW-DF2": 0.0, "RPBE": 0.0}, "highest_filled_and_lowest_empty_level_from_the_upper_vacuum_eV": {"r²SCAN+rVV10": [-5.19, -4.58], "HSE06+rVV10": [-5.46, -4.38]}}, "top_of_the_path": {"height_A": -0.0, "nearest_neighbours_A": {"Se": [2.44, 2.44, 2.44, 2.44], "Mo": [2.82, 2.82]}, "guest_hirshfeld_moment_muB": 0.0, "guest_bader_charge_e": -0.02, "largest_move_of_a_sheet_atom_A": 0.22, "cell_moment_muB": {"r²SCAN+rVV10": 0.0, "HSE06+rVV10": 0.0, "rev-vdW-DF2": 0.0, "RPBE": 0.0}, "highest_filled_and_lowest_empty_level_from_the_upper_vacuum_eV": {"r²SCAN+rVV10": [-5.14, -4.6], "HSE06+rVV10": [-5.39, -4.43]}, "energy_of_bending_the_sheet_alone_eV": 0.31}, "path": {"about": "From above to below, in r²SCAN+rVV10, without the finer mesh. Energies count from the landing from above, and the images' include the smearing's entropy.", "steps": [{"minimum_eV": 0.0, "height_A": 0.24, "nearest_neighbours_A": {"Se": [2.44, 2.44, 2.46, 2.46, 2.61], "Mo": [2.87, 2.87]}}, {"hop": "climbed", "top_eV": 0.18, "images_height_A": [0.24, 0.16, -0.0, -0.16, -0.24], "images_eV": [0.0, 0.06, 0.18, 0.06, 0.0], "images_cell_moment_muB": [0.0, 0.0, 0.0, 0.0, 0.0]}, {"minimum_eV": 0.0, "height_A": -0.24, "nearest_neighbours_A": {"Se": [2.44, 2.44, 2.46, 2.46, 2.61], "Mo": [2.87, 2.87]}}], "crosses_this_far_from_the_axis_A": 0.7, "higher_paths_tops_eV": [0.55]}, "structures": {"about": "Cartesian positions in Å, from r²SCAN+rVV10, of the guest and of 24 of the sheet's atoms about its way.", "cell": [[14.866, 8.583, 0.0], [-14.866, 8.583, 0.0], [0.0, 0.0, 17.0]], "empty": ["Mo 3.31 0.01 0.00", "Se 4.94 -0.96 1.66", "Se 4.94 -0.96 -1.66", "Se -3.25 1.88 1.64", "Se -3.25 1.88 -1.64", "Se 1.57 -0.91 1.59", "Se 1.57 -0.91 -1.59", "Mo -1.61 2.92 0.00", "Se 0.03 1.91 1.59", "Se 0.03 1.91 -1.59", "Mo 1.69 2.92 0.00", "Se 3.31 1.91 1.66", "Se 3.31 1.91 -1.66", "Se 1.66 4.81 1.67", "Se 1.66 4.81 -1.67", "Mo -1.68 -2.93 0.00", "Se 0.00 -3.82 1.66", "Se 0.00 -3.82 -1.66", "Mo 1.65 -2.88 0.00", "Se 3.30 -3.80 1.66", "Se 3.30 -3.80 -1.66", "Mo -3.33 -0.07 0.00", "Se -1.64 -0.98 1.59", "Se -1.64 -0.98 -1.59"], "landing_from_above": ["Pt 0.54 0.31 0.29", "Mo 3.38 -0.05 0.11", "Se 5.04 -0.98 1.73", "Se 4.96 -0.96 -1.62", "Se -3.33 1.85 1.61", "Se -3.29 1.95 -1.70", "Se 1.82 -1.09 1.82", "Se 1.63 -0.98 -1.49", "Mo -1.72 2.96 0.04", "Se -0.04 2.12 1.82", "Se -0.03 1.91 -1.49", "Mo 1.64 2.95 0.11", "Se 3.33 1.92 1.73", "Se 3.28 1.89 -1.55", "Se 1.67 4.86 1.73", "Se 1.65 4.77 -1.62", "Mo -1.70 -2.90 -0.15", "Se -0.06 -3.81 1.61", "Se 0.04 -3.83 -1.70", "Mo 1.70 -2.97 0.04", "Se 3.35 -3.87 1.70", "Se 3.35 -3.83 -1.65", "Mo -3.36 -0.02 -0.15", "Se -1.52 -0.88 1.37", "Se -1.85 -1.07 -1.89"], "top_of_the_path": ["Pt 0.59 0.34 0.00", "Mo 3.38 -0.07 0.00", "Se 5.01 -0.97 1.68", "Se 5.01 -0.97 -1.68", "Se -3.32 1.90 1.65", "Se -3.32 1.90 -1.65", "Se 1.73 -1.03 1.67", "Se 1.73 -1.03 -1.67", "Mo -1.72 2.95 0.00", "Se -0.03 2.02 1.67", "Se -0.03 2.02 -1.67", "Mo 1.63 2.96 0.00", "Se 3.31 1.91 1.64", "Se 3.31 1.91 -1.64", "Se 1.66 4.82 1.68", "Se 1.66 4.82 -1.68", "Mo -1.69 -2.89 0.00", "Se -0.01 -3.82 1.65", "Se -0.01 -3.82 -1.65", "Mo 1.69 -2.96 0.00", "Se 3.34 -3.85 1.67", "Se 3.34 -3.85 -1.67", "Mo -3.35 -0.02 0.00", "Se -1.70 -0.98 1.66", "Se -1.70 -0.98 -1.66"]}, "run_times": ["relaxation with r²SCAN+rVV10 in our DFT code (3 atoms): 7 s on 8 vCPUs (AMD EPYC).", "starting structures, relaxed by the learned potential PET-MAD-S 1.6 (80 atoms): 45 s on 4 vCPUs (AMD EPYC).", "r²SCAN+rVV10 relaxations in our DFT code, with searches for lower electronic states, 25 runs (80 to 81 atoms): 198 to 2,180 s each on 16 vCPUs (AMD EPYC, Intel Xeon).", "a search for resting places and paths, by the learned potential PET-MAD-S 1.6 (81 atoms): 156 s on 8 vCPUs (AMD EPYC).", "r²SCAN+rVV10 climbing elastic band in our DFT code, with a search for lower electronic states at its top, 3 runs (81 atoms): 926 to 2,414 s each on 16 vCPUs (AMD EPYC).", "single points in our DFT code, with searches for lower electronic states, by r²SCAN+rVV10, rev-vdW-DF2, RPBE, 4 runs (1 to 81 atoms): 229 to 4,693 s each on 16 vCPUs (AMD EPYC, Intel Xeon).", "HSE06+rVV10 single point in our DFT code, started from r²SCAN+rVV10's, with searches for lower electronic states, 2 runs (81 atoms): 3,073 to 8,387 s each on 16 vCPUs (AMD EPYC, Intel Xeon).", "single points in our DFT code, with searches for lower electronic states, by r²SCAN+rVV10 (80 atoms): 2,349 s on 16 vCPUs (Intel Xeon).", "HSE06+rVV10 single point in our DFT code, started from r²SCAN+rVV10's, with searches for lower electronic states, 2 runs (1 to 80 atoms): 45 to 82 s each on one H200.", "r²SCAN+rVV10 relaxation of the solid metal in our DFT code (1 atoms): 10 s on 8 vCPUs (AMD EPYC)."]}